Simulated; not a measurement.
{"formula": "Sc5CoPt2In2", "space_group": "P4/mbm", "property": "plasma frequency and Fermi velocity", "method": {"name": "r²SCAN", "program": "The DFT code and BoltzTraP2 26.3.1", "known_error": "In our tests on 28 metals, its plasma frequencies missed the measured ones by 13% in the median and were mostly too high, most of all in the magnets Fe and FeSn, at 1.7 and 2.6 times the measured."}, "notes": ["BoltzTraP2 interpolated the bands from 3942 irreducible k-points. The sums over the Fermi surface are at 300 K, without spin–orbit coupling. The plasma frequency is Drude's, unscreened. All electrons are taken to have one mean free path λ, which isn't calculated. Correlations that make electrons heavier are left out.", "These are the figures of the magnetic order that is given, and can change much with that order.", "The remaining notes are on the crystal's structure and ground state.", "r²SCAN puts the magnetic metals Cr, Fe and Co too low in energy beside many of their compounds, so one that has been made can seem unstable, most of all where that element is among its competing phases.", "r²SCAN can give a metal moments that are too large, or that the real one lacks, and can choose the wrong order."], "caution": "The crystal's structure or ground state is in some doubt; see the notes after the results.", "structure": {"cell": {"a": 11.135, "c": 3.253}, "sites": [["Sc", "2c", 0, 0.5, 0.5], ["Sc", "8j", 0.0638, 0.1877, 0.5], ["Co", "2a", 0, 0, 0], ["Pt", "4g", 0.3656, 0.8656, 0], ["In", "4g", 0.1746, 0.6746, 0]], "relaxed_in": "r²SCAN", "starting_structure": "a calculated one from the Alexandria database"}, "values": {"plasma_frequency_eV": 2.38, "rms_fermi_velocity_1e5_m_per_s": 2.68, "resistivity_times_mean_free_path_1e-16_ohm_m2": 26.4, "lowest_plasma_frequency_eV": 2.2, "highest_plasma_frequency_eV": 2.7, "resistivity_times_mean_free_path_along_best_axis_1e-16_ohm_m2": 25.2, "resistivity_times_mean_free_path_along_worst_axis_1e-16_ohm_m2": 27.0}, "ground_state": {"method": "r²SCAN", "program": "dft", "energy_above_hull_meV_per_atom": 127, "magnetic_order": "antiferromagnetic", "kind_of_order_is_decided_in_this_method": false}, "notes_on_the_results": {"notes": ["The plasma frequency is 2.20 eV in the ab plane and 2.70 along c, with a root mean square of 2.38. On their own k-mesh, these sums have 0.61 states per eV and atom at the Fermi level.", "The resistivity times λ is 27.0 × 10⁻¹⁶ Ω m² in the ab plane and 25.2 along c, with a harmonic mean of 26.4.", "The remaining notes are on the crystal's structure and ground state.", "The magnetic order is undecided, since the lowest states are too close to rank with confidence."]}, "run_times": {"this_property": ["r²SCAN single point with band energies, 24 runs (20 atoms, 256 k-points, spin-polarised): from 79 s (bands at 77 k-points) to 5.7 min (bands at 320 k-points) on 16 vCPUs (Intel Xeon), summing to 79 min.", "BoltzTraP2, band interpolation and Boltzmann transport, 5 runs (20 atoms, 20 bands): from 5 s (33 irreducible k-points) to 13 s (1,451 irreducible k-points) on 4 vCPUs (AMD EPYC), summing to 40 s.", "BoltzTraP2, band interpolation and Boltzmann transport (20 atoms, 20 bands, 3,942 irreducible k-points): 57 s on 32 vCPUs (AMD EPYC).", "Together these used 22 vCPU-hours."]}}